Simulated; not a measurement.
{"formula": "NaBeH3", "space_group": "P2_1/c", "property": "effective masses", "method": {"name": "r²SCAN without spin–orbit coupling or phonons, as the bare bands' conductivity masses, averaged over each edge's carriers at 300 K", "program": "The DFT code and BoltzTraP2 26.3.1", "known_error": "In our tests against HSE06 with spin–orbit coupling, r²SCAN's mean masses were 8% off for the electrons of 12 semiconductors and 13% off for the holes of nine, which were mostly too light."}, "notes": ["A carrier's mass is the harmonic mean over directions.", "The distance to the next band is the least at one k-point, among the states within 0.1 eV of the edge.", "Coordinates of k are in the reciprocal axes of the conventional cell.", "The remaining notes are on the crystal's structure and ground state.", "The gap in r²SCAN is typically 20 to 30% too narrow, by our tests."], "caution": "Some of these results are doubtful; see the notes after them.", "values": {"electron_mass_mₑ": 1.1, "electron_masses_by_direction_mₑ": {"at 2° from a": 0.67, "along b": 1.3, "at 2° from the normal to the ab plane": 2.6}, "electron_density_of_states_mass_mₑ": 2.4, "effective_density_of_conduction_states_at_300_K_per_cm3": 9.1e+19, "conduction_bottom_at": "near k = (0, 0.36, 0)", "distance_to_the_next_conduction_band_eV": 0.0, "hole_mass_mₑ": 2.2, "hole_masses_by_direction_mₑ": {"along b": 1.1, "at 10° from the normal to the bc plane": 2.6, "at 10° from c": 10}, "hole_density_of_states_mass_mₑ": 5.4, "effective_density_of_valence_states_at_300_K_per_cm3": 3.2e+20, "valence_top_at": "near k = (0.34, 0, −0.58)", "distance_to_the_next_valence_band_eV": 0.0}, "structure": {"cell": {"a": 5.873, "b": 4.097, "c": 9.75, "beta": 113.81}, "sites": [["Na", "4e", 0.2357, 0.2348, 0.2139], ["Be", "4e", 0.35, 0.6442, 0.9923], ["H", "4e", 0.167, 0.7291, 0.8518], ["H", "4e", 0.3228, 0.7263, 0.1255], ["H", "4e", 0.3953, 0.2137, 0.4946]], "relaxed_in": "r²SCAN", "starting_structure": "a calculated one from the Alexandria database"}, "ground_state": {"method": "r²SCAN", "program": "dft", "energy_above_hull_meV_per_atom": 12, "magnetic_order": "none"}, "notes_on_the_results": {"notes": ["HSE06 puts the valence top near k = (0.33, 0, −0.33), so the holes' masses may differ from these.", "The remaining notes are on the crystal's structure and ground state.", "The crystal lies 12 meV per atom above another structure of this formula, one from our own calculations in space group P2_12_12_1."]}, "run_times": {"this_property": ["r²SCAN single point with band energies, 5 runs (20 atoms, 48 k-points): from 3 s (bands at 75 k-points) to 9 s (bands at 278 k-points) on 16 vCPUs (AMD EPYC), summing to 32 s.", "r²SCAN single point with band energies (20 atoms, 48 k-points, bands at 1 k-point): 6 s on 4 vCPUs (AMD EPYC).", "BoltzTraP2, band interpolation and Boltzmann transport (20 atoms, 7 bands, 567 irreducible k-points): 5 s on 4 vCPUs (Intel Xeon).", "Together these used 9.3 vCPU-minutes."]}}